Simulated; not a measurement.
{"formula": "BaTc(PO4)2", "space_group": "C2/m", "property": "refractive index and optical absorption", "method": {"name": "r²SCAN by independent particles, moved to HSE06's gap, without excitons, local fields, phonons or spin–orbit coupling", "program": "dft", "known_error": "We have no test on magnets, and in our tests on 54 other crystals with direct gaps over 1.2 eV, it missed the refractive index measured below the gap by 3% on average."}, "notes": ["In a magnet one shift for all transitions is crude, and those within an ion's own shell, which colour many such crystals, are missing.", "The onsets share the error of HSE06's gap. In our one test on a magnet of a 4d or 5d metal HSE06's gap was about 2 eV wider than the measured one, and in 44 magnetic insulators of 3d metals it missed by 0.7 eV on average.", "The remaining notes are on the crystal's structure and ground state.", "r²SCAN can choose the wrong magnetic order, or give one to a crystal that really has none."], "caution": "The crystal's structure or ground state is in some doubt; see the notes after the results.", "values": {"refractive_index_at_long_wavelengths": 1.79, "electronic_permittivity": 3.21, "refractive_index_at_589_nm": 1.83, "refractive_index_at_589_nm_by_polarisation": {"at 35° from a": 1.82, "at 38° from c": 1.83, "at 13° from b": 1.84}, "birefringence_at_long_wavelengths": 0.014, "birefringence_at_589_nm": 0.023, "abbe_number": 28, "onset_of_direct_absorption_at_1_per_μm_eV": 3.62, "onset_above_band_gap_eV": 0.26, "onset_of_direct_absorption_at_10_per_μm_eV": 3.93, "direct_absorption_at_589_nm_per_μm": 0, "efficiency_of_an_ideal_solar_cell_0.5_μm_thick_by_direct_absorption_percent": 0.9}, "structure": {"cell": {"a": 8.194, "b": 5.236, "c": 7.821, "beta": 94.58}, "sites": [["Ba", "2a", 0, 0, 0], ["Tc", "2c", 0, 0, 0.5], ["P", "4i", 0.3705, 0, 0.7058], ["O", "4i", 0.2378, 0, 0.5573], ["O", "4i", 0.3139, 0, 0.8852], ["O", "8j", 0.0203, 0.2598, 0.3134]], "relaxed_in": "r²SCAN", "starting_structure": "a calculated one from the Open Quantum Materials Database"}, "ground_state": {"method": "r²SCAN", "program": "dft", "energy_above_hull_meV_per_atom": 0, "magnetic_order": "antiferromagnetic"}, "notes_on_the_results": {"notes": ["Every transition is moved up by 1.40 eV, which makes the least direct gap 3.40 eV, as in HSE06. The band gap in HSE06 is 3.37 eV, and without phonons nothing is absorbed between the two.", "The transition across r²SCAN's least direct gap is forbidden or nearly so: its Kane energy 2|p|²/m is under 0.01 eV. No transition at that point up to 3.0 eV higher has a mean Kane energy of 1 eV.", "Some polarisation reaches 1 per μm at 3.41 eV, and at 3.94 eV all of them do, a spread of 0.53 eV. The first polarisation lies at 39° from a and the last nearly perpendicular to the ab plane, 84° apart. In between, the strongest absorption falls back to 0.37 per μm, at 3.58 eV.", "Up to 10 eV, the mean ε₂, smoothed by 0.1 eV, has 5 peaks, of which the lowest in energy and the most prominent are 0.93 at 4.0 eV, 2.5 at 5.5 eV, 2.1 at 6.8 eV and 2.8 at 8.2 eV.", "The remaining notes are on the crystal's structure and ground state.", "Without a U, the gap in r²SCAN of a compound with moments on an open d shell can be several times too narrow."]}, "run_times": {"this_property": ["HSE06 single point (24 atoms, 32 k-points, spin-polarised): 34 s on 16 vCPUs (AMD EPYC).", "r²SCAN single point with independent-particle optics (24 atoms, 128 k-points, 175 bands, k·p interpolation between the k-points, spin-polarised): 58 s on 16 vCPUs (AMD EPYC).", "r²SCAN single point with independent-particle optics (24 atoms, 128 k-points, 1 k-point for the optics, 55 empty bands, spin-polarised): 25 s on 16 vCPUs (AMD EPYC).", "Together these used 31 vCPU-minutes."]}}